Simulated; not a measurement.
{"formula": "In2SeS2", "space_group": "P-3m1", "property": "large polarons", "method": {"name": "r²SCAN+rVV10, by Fröhlich's model and Feynman's solution of it, from the band masses, the Born charges and the vibrations at Γ, with the response to a field in r²SCAN", "program": "dft", "known_error": "In our tests on six simple semiconductors and halides, the electrons' coupling lay within 20% of the value that follows from measurements in five (listed by Devreese, arXiv:cond-mat/0004497) and was half of it in CuCl (whose measured phonon we took from memory), and holes, edges of d or f bands and compounds of Pb, Bi or Po weren't tested."}, "notes": ["Spin–orbit coupling is left out. Where an edge is made of the levels of In or Se, other than s levels, it can change that carrier's mass severalfold, and the other values change with the mass.", "Masses are in electron masses, at the polar phonons' energy from each band edge, and α is the Fröhlich coupling. The model leaves out short-range forces, which can trap a carrier whatever its α.", "Here k is in the reciprocal vectors of the cell that is given."], "caution": "Some of these results are doubtful; see the notes after them.", "values": {"electron_frohlich_coupling": null, "electron_polaron_binding_meV": null, "electron_polaron_mass_m_e": null, "hole_frohlich_coupling": null, "hole_polaron_binding_meV": null, "hole_polaron_mass_m_e": null, "mean_longitudinal_polar_phonon_meV": null}, "structure": {"cell": {"a": 3.854, "c": 9.186}, "sites": [["In", "2d", "1/3", "2/3", 0.2049], ["Se", "1a", 0, 0, 0], ["S", "2d", "1/3", "2/3", 0.6649]], "relaxed_in": "r²SCAN+rVV10", "starting_structure": "a calculated one from the Alexandria database"}, "ground_state": {"method": "r²SCAN+rVV10", "program": "dft", "energy_above_hull_meV_per_atom": 35, "magnetic_order": "none"}, "notes_on_the_results": {"notes": ["A vibration at Γ is imaginary, at 55i cm⁻¹, so the crystal would distort. That vibration's kinetic energy is 79% Se and 17% In.", "ε∞ is 7.85. What follows is for the undistorted crystal, and leaves out any vibration that stays imaginary with the long wave's own field. By the others, 1/ε∞ − 1/ε₀, as a mean over directions, is 0.229, which is over 1/ε∞, as it can be only in an unstable crystal. The longitudinal polar modes that screen most lie between 2 and 37 meV. One mean stands for them only roughly. Of all this, only ε∞ counts as a value.", "Electrons, at M: the conductivity mass is 0.25, and α uses ⟨√m⟩² = 0.27. Summed over the polar modes, α is 5.93, and with a mean phonon of 7 meV the length √(ħ/2mω) is 45.4 Å. The polaron is bound by 45.3 meV, and its mass is 2.0. By direction and band, the masses run from about 0.15 to 0.56 or more, so one mass stands for them only roughly. The polaron's binding and mass are unsure, since so strongly coupled a carrier may well trap itself and hop, which a large polaron's model doesn't describe. None of these numbers for the electrons counts as a value, since the crystal would distort.", "Holes, at a point near k = (0.12, 0.12, 0): the conductivity mass is 0.80, and α uses ⟨√m⟩² = 1.1. Summed over the polar modes, α is 10.97, and with a mean phonon of 8 meV the length √(ħ/2mω) is 21.3 Å. The polaron is bound by 118 meV, and its mass is 1000. With the band's anisotropy, the coupling is taken to add to the polaron's mass as α = 16.74 would in a round band. By direction and band, the masses run from about 0.34 to 3.5 or more, so one mass stands for them only roughly. The polaron's binding and mass are unsure, since so strongly coupled a carrier may well trap itself and hop, which a large polaron's model doesn't describe. Another valley at a point near k = (0, 0.14, 0.38), 0.13 eV further from the gap, is left out. None of these numbers for the holes counts as a value, since the crystal would distort.", "With so narrow a calculated gap, ε∞ and a light band's mass can be far off, and the polarons' values with them.", "The remaining notes are on the crystal's structure and ground state.", "The crystal's relaxation moved far from the starting structure.", "The crystal's relaxation began in space group C2/m with 10 atoms in the primitive cell, and ended within 0.03 Å of the higher symmetry of space group P-3m1.", "At its size, the gap in r²SCAN+rVV10 is typically 20 to 40% too narrow, by our tests, and can be under half the real one."]}, "run_times": {"this_property": ["r²SCAN+rVV10 finite-difference Γ-point phonons with their ground state (5 atoms, 243 k-points): 27 s on 16 vCPUs (Intel Xeon).", "r²SCAN DFPT permittivity and Born charges with their ground state (5 atoms, 243 k-points, 576-point k-mesh for the density and further k-points of its own for the field's response): 28 s on 16 vCPUs (AMD EPYC).", "r²SCAN+rVV10 single point with band energies, 6 runs (5 atoms, 243 k-points): from 9 s (bands at 1 k-point) to 18 s (bands at 204 k-points) on 4 vCPUs (Intel Xeon), summing to 72 s.", "Together these used 19 vCPU-minutes."]}}